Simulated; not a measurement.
{"formula": "Sc2Mg", "space_group": "P-3m1", "property": "plasma frequency and Fermi velocity", "method": {"name": "r²SCAN", "program": "The DFT code and BoltzTraP2 26.3.1", "known_error": "In our tests on 28 metals, its plasma frequencies missed the measured ones by 13% in the median and were mostly too high, most of all in the magnets Fe and FeSn, at 1.7 and 2.6 times the measured."}, "notes": ["BoltzTraP2 interpolated the bands from 846 irreducible k-points. The sums over the Fermi surface are at 300 K, without spin–orbit coupling. The plasma frequency is Drude's, unscreened. All electrons are taken to have one mean free path λ, which isn't calculated. Correlations that make electrons heavier are left out.", "These are the figures of the magnetic order that is given, and can change much with that order.", "The remaining notes are on the crystal's structure and ground state.", "r²SCAN can give a metal moments that are too large, or that the real one lacks, and can choose the wrong order."], "caution": "The crystal's structure or ground state is in some doubt; see the notes after the results.", "values": {"plasma_frequency_eV": 3.25, "rms_fermi_velocity_1e5_m_per_s": 4.21, "resistivity_times_mean_free_path_1e-16_ohm_m2": 20.4, "lowest_plasma_frequency_eV": 2.78, "highest_plasma_frequency_eV": 3.47, "resistivity_times_mean_free_path_along_best_axis_1e-16_ohm_m2": 17.5, "resistivity_times_mean_free_path_along_worst_axis_1e-16_ohm_m2": 30.9, "spin_polarisation_of_current_percent": -53}, "structure": {"cell": {"a": 3.265, "c": 7.943}, "sites": [["Sc", "2d", "1/3", "2/3", 0.3368], ["Mg", "1a", 0, 0, 0]], "relaxed_in": "r²SCAN", "starting_structure": "a calculated one from the Alexandria database"}, "ground_state": {"method": "r²SCAN", "program": "dft", "energy_above_hull_meV_per_atom": 36, "magnetic_order": "ferromagnetic", "kind_of_order_is_decided_in_this_method": false}, "notes_on_the_results": {"notes": ["The plasma frequency is 3.47 eV in the ab plane and 2.78 along c, with a root mean square of 3.25.", "The resistivity times λ is 17.5 × 10⁻¹⁶ Ω m² in the ab plane and 30.9 along c, with a harmonic mean of 20.4.", "The mean plasma frequency is 1.58 eV for the majority spin and 2.84 eV for the minority spin, which add in squares. In these sums the two spins have 0.19 and 0.37 states per eV and atom, with root-mean-square velocities of 3.54 and 4.50 × 10⁵ m/s. With one relaxation time, the current's spin polarisation is 53%, in favour of the minority spin.", "The remaining notes are on the crystal's structure and ground state.", "Another structure of this formula, one from the Materials Project in space group Cmcm, lies 29 meV per atom below the crystal.", "The magnetic order is undecided, since the lowest states are too close to rank with confidence."]}, "run_times": {"this_property": ["r²SCAN single point with band energies, 5 runs (3 atoms, 3,600 k-points, spin-polarised): from 13 s (bands at 303 k-points) to 18 s (bands at 119 k-points) on 16 vCPUs (Intel Xeon), summing to 78 s.", "BoltzTraP2, band interpolation and Boltzmann transport, 3 runs (3 atoms, 9 bands): from 4 s (119 irreducible k-points) to 8 s (846 irreducible k-points) on 4 vCPUs (AMD EPYC), summing to 17 s.", "Together these used 22 vCPU-minutes."]}}